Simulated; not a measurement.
{"formula": "HfZr3Nb8", "space_group": "R3m", "property": "core-level shift in X-ray photoemission", "of": {"line": "Nb 3d", "reference": "niobium, in space group 229"}, "method": {"name": "r²SCAN without spin–orbit coupling, with a core electron lifted to the Fermi level on one atom in a supercell of 48 atoms, and the valence electrons relaxed (ΔSCF). Our own script subtracts the reference crystal's result", "program": "VASP 6.6.1", "known_error": "Our only tests on magnets were ten lines of Fe, Co, Ni, NiO, Co₃Sn₂S₂, CuBi₂O₄ and VN (to which r²SCAN gives moments), of which divalent Cu's lay 1.5 eV below the measured one, and the others from 0.7 below to 0.4 above, while in ionic oxides without moments most lines were about 1 eV too high."}, "notes": ["The sites of Nb are numbered as the structure lists them, and a value without a site is the mean over its atoms.", "A positive shift is a higher binding energy than the reference's. The initial-state part is from the level's depth in the ground state, and the screening part is positive where the hole is screened less well than in the reference. Satellites, vibrations and surfaces are left out.", "The level's depth is from the crystal's own cell, and the screening part from two runs of the supercell with the same settings, with the hole and without. There the hole's atom is a species of its own, and the others may have softer PAW files.", "The reference was calculated at its measured structure."], "caution": "The crystal's structure or ground state is in some doubt; see the notes after the results.", "values": {"binding_energy_from_the_fermi_level_eV": 202.06, "binding_energy_shift_eV": -0.24, "initial_state_part_eV": -0.23, "screening_part_eV": -0.01, "binding_energy_from_the_fermi_level_by_site_eV": {"Nb1": 202.04, "Nb2": 202.07, "Nb3": 202.06, "Nb4": 202.06}, "binding_energy_shift_by_site_eV": {"Nb1": -0.26, "Nb2": -0.23, "Nb3": -0.24, "Nb4": -0.24}, "initial_state_part_by_site_eV": {"Nb1": -0.26, "Nb2": -0.2, "Nb3": -0.22, "Nb4": -0.23}, "screening_part_by_site_eV": {"Nb1": 0.0, "Nb2": -0.03, "Nb3": -0.02, "Nb4": -0.01}, "counted_from": "the Fermi level", "reference_counted_from": "the Fermi level"}, "structure": {"cell": {"a": 5.544, "c": 27.147}, "sites": [["Hf", "3a", 0, 0, 0], ["Zr", "3a", 0, 0, 0.1248], ["Zr", "3a", 0, 0, 0.5001], ["Zr", "3a", 0, 0, 0.6254], ["Nb", "3a", 0, 0, 0.3128], ["Nb", "3a", 0, 0, 0.8123], ["Nb", "9b", 0.1664, 0.8336, 0.8964], ["Nb", "9b", 0.1669, 0.8331, 0.3954]], "relaxed_in": "r²SCAN", "starting_structure": "a calculated one from the Alexandria database"}, "ground_state": {"method": "r²SCAN", "program": "our DFT code", "energy_above_hull_meV_per_atom": 63, "magnetic_order": "ferromagnetic", "kind_of_order_is_decided_in_this_method": false}, "notes_on_the_results": {"notes": ["The spins were started in the crystal's ferromagnetic order. The reference, niobium, is calculated with no moments allowed, so any shift includes what the moments themselves do.", "The remaining notes are on the crystal's structure and ground state.", "The magnetic order is undecided, since the lowest states are too close to rank with confidence. DFT often gives a metal weak moments that the real one lacks, so this one's may not be real."]}, "run_times": {"this_property": ["VASP, r²SCAN ground state with its core levels, 2 runs: 19 s (1 atom, 23×23×23 k-mesh) and 7.8 min (12 atoms, 392 k-points, spin-polarised) on 16 vCPUs (AMD EPYC).", "VASP, r²SCAN ΔSCF core-level binding energy from a ground state and a core-hole run, 5 runs: from 7.2 min (27 atoms, 4×4×4 k-mesh) to 2.5 h (48 atoms, 3×3×3 k-mesh, spin-polarised) on 16 vCPUs, summing to 7.3 h.", "Together these used 119 vCPU-hours.", "Its runs, timed or not, include those on its reference."]}}